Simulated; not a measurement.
{"formula": "CsLaP4O12", "space_group": "P2_1", "property": "the gap in a hybrid made for molecules, with unscreened exchange at long range", "method": {"name": "a long-range corrected hybrid, starting from the crystal as relaxed in r²SCAN", "program": "dft", "settings": {"hybrid": "CAM-B3LYP"}, "run_in": "CAM-B3LYP", "as_run": ["The DFT code calculated the crystal as relaxed in r²SCAN, with no atom moved, in CAM-B3LYP, which has 19% exact exchange at short range and 65% at long range, with parameters fitted to molecules."], "in_general": "CAM-B3LYP (Yanai et al., 2004) and LC-ωPBE (Vydrov and Scuseria, 2006) lack a crystal's screening. Spin–orbit coupling and zero-point motion are left out. Allowing for those, in our tests CAM-B3LYP's gaps were 1 to 3 eV too wide in semiconductors and main-group oxides, and LC-ωPBE's 4 to 5, reaching 5 and 7 with partly filled d shells. CAM-B3LYP was within about 1 eV in alkali halides and alkaline-earth fluorides. The DFT code gives the levels and the moments. Our own scripts find the band edges, taking levels between the k-mesh's points from a like hybrid of shorter range."}, "notes": ["The DFT code calculated the crystal as relaxed in r²SCAN, with no atom moved, in CAM-B3LYP, which has 19% exact exchange at short range and 65% at long range, with parameters fitted to molecules."], "values": {"band_gap_by_CAM-B3LYP_in_eV": 10.18}, "structure": {"cell": {"a": 7.262, "b": 9.34, "c": 8.883, "beta": 99.41}, "sites": [["Cs", "2a", 0.173, 0.0025, 0.1777], ["La", "2a", 0.2968, 0.837, 0.6973], ["P", "2a", 0.1479, 0.4621, 0.5441], ["P", "2a", 0.1956, 0.41, 0.2278], ["P", "2a", 0.4158, 0.6111, 0.072], ["P", "2a", 0.4392, 0.2299, 0.6267], ["O", "2a", 0.0038, 0.8674, 0.8161], ["O", "2a", 0.0355, 0.8883, 0.4897], ["O", "2a", 0.1591, 0.5979, 0.6316], ["O", "2a", 0.2281, 0.4917, 0.3893], ["O", "2a", 0.2291, 0.5382, 0.1157], ["O", "2a", 0.2926, 0.3546, 0.6406], ["O", "2a", 0.3445, 0.2999, 0.2312], ["O", "2a", 0.3458, 0.0893, 0.5931], ["O", "2a", 0.3557, 0.6826, 0.924], ["O", "2a", 0.424, 0.783, 0.4676], ["O", "2a", 0.427, 0.0068, 0.9102], ["O", "2a", 0.4559, 0.7346, 0.1984]], "relaxed_in": "r²SCAN", "starting_structure": "a measured one from the Crystallography Open Database"}, "notes_on_the_results": {"notes": ["Band gap (CAM-B3LYP): 10.18 eV, indirect, from a point near k = (0.2, 0.25, 0.3) to Γ. The least direct gap is 10.19 eV, at Γ. r²SCAN's own gap is 6.07 eV, and direct, at a point near k = (0.16, 0.22, 0.4). Here k is in the reciprocal axes of the conventional cell."]}, "run_times": {"this_calculation": ["CAM-B3LYP single point (36 atoms, 12 k-points): 2.9 min on 16 vCPUs (AMD EPYC).", "The DFT code, double-range-separated hybrid single point with band energies (36 atoms, 12 k-points, bands at 9 k-points): 12 min on 16 vCPUs (Intel Xeon).", "Together these used 4.0 vCPU-hours."]}}